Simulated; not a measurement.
{"step": "CH3C(CH2)NCCH3* → CH3CNC(CH2)CH2* + H*", "face": "θ-CuAl₂(001)", "about": "Part of a network of reactions for the thermal atomic layer deposition of CuAl2 on itself. The slab was cut from the crystal at rev-vdW-DF2's lattice (a = 6.044, c = 4.870 Å), and is 7.1 Å thick, with its lowest 55% of atoms held and Al outermost. In rev-vdW-DF2 it had the lowest surface energy of 29 endings of 9 low-index faces that aren't polar, each in its smallest cell, at chemical potentials midway between those of the film's equilibria with its two neighbouring solids. In rev-vdW-DF2's tests of this slab with Cl, CO and an adatom, a finer k-mesh than the energies' moved an energy of adsorption by up to 0.07 eV (5.8%), a wider cell (where the site was the same) by 0.02 eV (1.8%), and more held layers by 0.10 eV (8.0%), where the percentages are of those energies' mean size. The film is taken to be this form of the crystal, though it may grow in another, or be amorphous.", "method": "Plane-wave PAW DFT in our DFT code. rev-vdW-DF2 made the structures and vibrations, from starts that learned potentials proposed, and r²SCAN+rVV10, optB88-vdW and RPBE are single points on those structures. optB88-vdW is close kin to rev-vdW-DF2, so their agreement shows little, and RPBE has no dispersion, so it binds large fragments too weakly. A star marks what is adsorbed. Each fragment is alone in its cell on a clean face, where a film that grows is crowded and rough. Energies are electronic, with no zero-point energy unless they say so. The slab is Al64Cu24, with its lowest 48 atoms held, in a cell of 1.46 nm² by 25 Å, with a dipole correction. Its k-mesh is 3×3 for structures and 3×3 for energies, which are extrapolated from a Gaussian smearing of 0.2 eV. Each energy had a search for lower electronic states. rev-vdW-DF2's also tested for a magnet, and the other methods have spin only where it found one. Wavenumbers are with the slab held still, so by the reduced mass the stretch of a bond to one of its atoms is too low, by up to about half where that atom is much the lighter. Reactants and products are each at their lowest found, and apart, from runs that aren't among those timed here. Atoms count as bonded within 1.22 times the sum of their covalent radii plus 0.1 Å, and hollows of different stacking aren't told apart.", "search": "The learned potential PET-MAD began 18 scans and 40 guesses with the bonds half made, and refined the lowest, which it also tried at 24 other places. Another learned potential climbed from 32 copies of the lowest tops. DFT tried 3 of the lowest paths, and a lower one may exist. Moves between sites and conformers are taken to be faster than the step. One calculator jumped between all these structures, which is the likely cause of any warning on its trajectory's energy.", "known_errors": ["Against 15 barriers of small molecules on Ru, Rh, Ir and NiAl, derived from measurements (three are those of functionals that match molecular beams, one of them RPBE), the mean absolute error was 0.41 eV (46% of the mean size) in rev-vdW-DF2, 0.50 (55%) in r²SCAN+rVV10, 0.35 (39%) in optB88-vdW and 0.16 (18%) in RPBE. On average rev-vdW-DF2 put the 7 from the gas 0.56 eV (77%) too low, the 5 splittings on the surface 0.29 eV (31%) too low and the 3 recombinations 0.28 eV (22%) too high. In rev-vdW-DF2, 29 differences between them of over 0.2 eV (0.87 on average) were 58% off, and 86% had the right sign. So rev-vdW-DF2 missed our pass mark (0.2 eV and 25%, with differences under 50% off and 85% right in sign). RPBE met it. Trends between faces are barely tested. No measured case had a halogen, a precursor or a large ligand, or was on Mo or a silicide.", "A random 162 steps were searched again on PET-MAD alone, about three times as hard and from another seed. In rev-vdW-DF2 its top was over 0.1 eV lower (about 14% of a typical barrier) in 24, and that much higher in 11. Only 10 of the lower ones were converged saddles that lead to the products, and those were at most 0.5 eV lower.", "As a test of the program alone, VASP made r²SCAN+rVV10 single points on the same structures for 1099 steps of smaller fragments without spin. Its barriers differed from our DFT code's by a mean 0.004 eV (0.6% of their mean size), and by at most 0.03."], "outcome": "The top is a saddle that was converged on DFT's forces, with a negative curvature along its mode. DFT relaxations from its two sides gave the structures before and after it. Those could stop at 0.05 eV/Å, so either may be a shelf and no true minimum.", "top_above_the_reactants_eV": {"rev-vdW-DF2": 1.22, "r²SCAN+rVV10": 1.4, "optB88-vdW": 1.18, "RPBE": 1.32, "range": "0.22 eV, 17% of their mean size (0.22 eV without RPBE)"}, "reaction_energy_eV": {"rev-vdW-DF2": 0.21, "r²SCAN+rVV10": 0.34, "optB88-vdW": 0.14, "RPBE": 0.29, "range": "0.20 eV, 82% of their mean size (0.20 eV without RPBE)", "signs": "agree"}, "rates": {"about": "By transition-state theory, at kT/h over the highest in free energy of the top and the two sides, with no tunnelling, diffusion or count of equivalent paths. Where two fragments meet, a constant is per site, and is to be multiplied by both coverages. The adsorbate's atoms vibrate harmonically on a rigid slab, with imaginary modes and those under 50 cm⁻¹ raised to that, which understates the entropy of what is loosely bound.", "°C": [200, 300, 400], "forward": {"rev-vdW-DF2_zero_point_change_to_the_top_eV": -0.2, "rev-vdW-DF2_prefactor_over_the_top_at_300_°C_per_s": "5.3e+12", "log10_rate_constant_per_s": {"rev-vdW-DF2": [1.8, 3.7, 5.2], "r²SCAN+rVV10": [-0.2, 2.2, 3.8], "optB88-vdW": [2.2, 4.1, 5.4], "RPBE": [0.7, 2.9, 4.4], "range": [2.4, 1.9, 1.6], "range_without_RPBE": [2.4, 1.9, 1.6]}}, "backward": {"rev-vdW-DF2_zero_point_change_to_the_top_eV": -0.05, "rev-vdW-DF2_prefactor_over_the_top_at_300_°C_per_s": "1.4e+13", "log10_rate_constant_per_s": {"rev-vdW-DF2": [2.9, 4.7, 6.0], "r²SCAN+rVV10": [2.3, 4.3, 5.6], "optB88-vdW": [2.5, 4.4, 5.8], "RPBE": [2.7, 4.6, 5.9], "range": [0.6, 0.4, 0.4], "range_without_RPBE": [0.6, 0.4, 0.4]}}}, "in_rev-vdW-DF2": {"apart": {"CH3C(CH2)NCCH3*": "C to 1 Al; N to 1 Al; C to 2 Al", "CH3CNC(CH2)CH2*": "C to 1 Al (×2); N to 1 Al; C to 2 Al", "H*": "H to 1 Al"}, "along_the_path": {"before": {"eV_against_the_top_on_the_structures_mesh": -1.22, "parting_C5–H8_Å": 1.1, "bonded": "C to 1 Al; N to 1 Al; C to 2 Al"}, "top": {"eV_against_the_top_on_the_structures_mesh": 0.0, "parting_C5–H8_Å": 1.79, "bonded": "C to 1 Al; H to 1 Al; N to 1 Al; C to 2 Al"}, "after": {"eV_against_the_top_on_the_structures_mesh": -0.58, "parting_C5–H8_Å": 2.84, "bonded": "C to 1 Al (×2); H to 1 Al; N to 1 Al; C to 2 Al"}}, "at_the_top": {"bonds_to_the_slab_Å": {"C1–Al(s)": [2.1], "H8–Al(s)": [1.7], "N9–Al(s)": [1.9], "C10–Al(s)": [2.03, 2.08]}, "own_bonds_Å": {"C1–C4": 1.49, "C4–C5": 1.39, "C4–N9": 1.38, "N9–C10": 1.47, "C10–C11": 1.53}, "bader_charge_e": -2.93, "bader_charges_e": {"C1": -0.58, "C4": 0.42, "C5": -0.07, "N9": -1.35, "C10": -0.9, "C11": 0.03}, "work_function_eV": {"clean": 4.06, "with_it": 4.03}, "largest_move_of_a_slab_atom_Å": 0.59, "wavenumbers_cm-1": "840i 130 140 156 173 214 244 266 321 347 411 443 468 494 620 642 655 701 821 839 898 977 993 1005 1029 1066 1074 1233 1280 1350 1369 1404 1413 1445 1482 2897 2949 2955 2966 3011 3070 3157", "structure_Å": "C1 0.00 0.00 2.36; H2 0.74 0.33 3.10; H3 -0.18 -1.08 2.50; C4 -1.24 0.82 2.44; C5 -1.14 2.06 3.06; H6 -0.34 2.23 3.79; H7 -1.96 2.77 3.08; H8 -0.07 2.93 1.92; N9 -2.31 0.42 1.68; C10 -3.50 1.27 1.48; C11 -4.33 1.54 2.74; H12 -4.67 0.59 3.19; H13 -5.23 2.12 2.49; H14 -3.79 2.09 3.52; Al(s) 0.87 0.28 0.47; Al(s) 0.16 3.32 0.28; Al(s) -1.99 -0.70 0.18; Al(s) -4.76 0.54 -0.01; Al(s) -2.78 2.67 0.21"}}, "run_times": ["a search for a fragment's poses with the learned potential PET-MAD (102 atoms): 744 s on 16 vCPUs (AMD EPYC).", "a search for a step's saddles with the learned potential PET-MAD (102 atoms): 1,224 s on 16 vCPUs (AMD EPYC).", "rev-vdW-DF2 search for a saddle and its ends in our DFT code, with the learned potential PET-MAD choosing the steps (102 atoms): 1,281 s on 16 vCPUs (AMD EPYC).", "rev-vdW-DF2 relaxation of a slab in our DFT code (88 atoms): 45 s on 16 vCPUs (AMD EPYC).", "rev-vdW-DF2 single point on a slab in our DFT code, with a search for lower electronic states, 3 runs (88 to 102 atoms): 29 to 274 s each on 16 vCPUs (AMD EPYC).", "r²SCAN+rVV10 single point on a slab in our DFT code, with a search for lower electronic states, 2 runs (88 to 102 atoms): 112 to 220 s each on 16 vCPUs (AMD EPYC).", "optB88-vdW single point on a slab in our DFT code, with a search for lower electronic states, 2 runs (88 to 102 atoms): 32 to 67 s each on 16 vCPUs (AMD EPYC).", "RPBE single point on a slab in our DFT code, with a search for lower electronic states, 2 runs (88 to 102 atoms): 34 to 48 s each on 16 vCPUs (AMD EPYC).", "searches for saddles and their ends with a learned potential, and not DFT (102 atoms): 7 s on one shared H100.", "rev-vdW-DF2 force constants of an adsorbate by finite differences in our DFT code, 3 runs (102 atoms): 624 to 901 s each on 16 vCPUs (AMD EPYC)."]}